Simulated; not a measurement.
{"formula": "C10H16Ag2Br4N4", "space_group": "P2_1/c", "property": "electric field gradients and quadrupole couplings", "method": {"name": "r²SCAN+rVV10", "program": "dft", "known_error": "In our tests on 74 crystals, 83 quadrupole couplings of various elements lay typically 10% from the measured ones, and within 25% four times in five, though small ones can be far off."}, "notes": ["The gradients are for atoms at rest. Vzz is the tensor's principal value of largest size. A coupling is the size of eQVzz/h, for the isotope's tabulated quadrupole moment Q (Stone, IAEA, INDC(NDS)-0833, 2021). A site's number counts its element's sites in the structure's order.", "Our tests had no ²H, and no ¹⁴N in a molecule. Where water or a CH₃, NH₃ or NH₄ group turns, a measured coupling is an average, and can be far smaller.", "The remaining notes are on the crystal's structure and ground state.", "r²SCAN+rVV10 puts Cu's and Ag's filled d levels too high, so such a compound's gap is typically 0.6 to 1.1 eV too narrow, and can close."], "structure": {"cell": {"a": 8.912, "b": 12.546, "c": 8.049, "beta": 103.83}, "sites": [["Ag", "4e", 0.0849, 0.1275, 0.0251], ["C", "4e", 0.0375, 0.5417, 0.954], ["C", "4e", 0.2202, 0.6578, 0.1572], ["C", "4e", 0.3208, 0.5101, 0.0805], ["C", "4e", 0.4346, 0.5639, 0.1913], ["C", "4e", 0.4502, 0.7334, 0.3598], ["N", "4e", 0.1885, 0.5705, 0.06], ["N", "4e", 0.3695, 0.6557, 0.2361], ["H", "4e", 0.0328, 0.1138, 0.5712], ["H", "4e", 0.054, 0.5107, 0.8328], ["H", "4e", 0.138, 0.7188, 0.1687], ["H", "4e", 0.3194, 0.0649, 0.5143], ["H", "4e", 0.4744, 0.698, 0.487], ["H", "4e", 0.3772, 0.6964, 0.8536], ["H", "4e", 0.4414, 0.2547, 0.1722], ["H", "4e", 0.4455, 0.0447, 0.2556], ["Br", "4e", 0.1836, 0.2334, 0.3217], ["Br", "4e", 0.2143, 0.5687, 0.5654]], "relaxed_in": "r²SCAN+rVV10", "starting_structure": "a measured one from the Crystallography Open Database"}, "values": {"sites": {"Ag": {"Vzz_1e21_V_per_m2": -3.14, "asymmetry": 0.41}, "C1": {"Vzz_1e21_V_per_m2": 3.88, "asymmetry": 0.44}, "C2": {"Vzz_1e21_V_per_m2": -2.04, "asymmetry": 0.13}, "C3": {"Vzz_1e21_V_per_m2": -2.7, "asymmetry": 0.42}, "C4": {"Vzz_1e21_V_per_m2": -2.68, "asymmetry": 0.37}, "C5": {"Vzz_1e21_V_per_m2": 4.2, "asymmetry": 0.04}, "N1": {"Vzz_1e21_V_per_m2": -4.44, "asymmetry": 0.04, "isotope": "14N", "quadrupole_coupling_size_MHz": 2.19, "highest_NQR_line_MHz": 1.66}, "N2": {"Vzz_1e21_V_per_m2": -4.2, "asymmetry": 0.07, "isotope": "14N", "quadrupole_coupling_size_MHz": 2.08, "highest_NQR_line_MHz": 1.59}, "H1": {"Vzz_1e21_V_per_m2": 2.57, "asymmetry": 0.1, "isotope": "2H", "quadrupole_coupling_size_MHz": 0.178, "highest_NQR_line_MHz": 0.138}, "H2": {"Vzz_1e21_V_per_m2": 2.59, "asymmetry": 0.08, "isotope": "2H", "quadrupole_coupling_size_MHz": 0.179, "highest_NQR_line_MHz": 0.138}, "H3": {"Vzz_1e21_V_per_m2": 2.78, "asymmetry": 0.12, "isotope": "2H", "quadrupole_coupling_size_MHz": 0.192, "highest_NQR_line_MHz": 0.15}, "H4": {"Vzz_1e21_V_per_m2": 2.8, "asymmetry": 0.1, "isotope": "2H", "quadrupole_coupling_size_MHz": 0.193, "highest_NQR_line_MHz": 0.15}, "H5": {"Vzz_1e21_V_per_m2": 2.73, "asymmetry": 0.08, "isotope": "2H", "quadrupole_coupling_size_MHz": 0.189, "highest_NQR_line_MHz": 0.146}, "H6": {"Vzz_1e21_V_per_m2": 2.73, "asymmetry": 0.1, "isotope": "2H", "quadrupole_coupling_size_MHz": 0.189, "highest_NQR_line_MHz": 0.146}, "H7": {"Vzz_1e21_V_per_m2": 2.64, "asymmetry": 0.09, "isotope": "2H", "quadrupole_coupling_size_MHz": 0.183, "highest_NQR_line_MHz": 0.141}, "H8": {"Vzz_1e21_V_per_m2": 2.8, "asymmetry": 0.1, "isotope": "2H", "quadrupole_coupling_size_MHz": 0.193, "highest_NQR_line_MHz": 0.15}, "Br1": {"Vzz_1e21_V_per_m2": 19.0, "asymmetry": 0.41, "Vzz_axis": "at 16° to its shortest bond (to Ag)", "isotope": "79Br", "quadrupole_coupling_size_MHz": 142, "highest_NQR_line_MHz": 72.9}, "Br2": {"Vzz_1e21_V_per_m2": -12.7, "asymmetry": 0.17, "Vzz_axis": "at 70° to the line to its nearest atom, an H", "isotope": "79Br", "quadrupole_coupling_size_MHz": 94.9, "highest_NQR_line_MHz": 47.7}}}, "ground_state": {"method": "r²SCAN+rVV10", "program": "dft", "energy_above_hull_meV_per_atom": 219, "magnetic_order": "none"}, "notes_on_the_results": {"notes": ["By Löwdin's projections, Br1's p orbital along the axis of Vzz holds 1.79 electrons, and the two across it 1.93 each on average; Br2's p orbital along the axis of Vzz holds 1.95 electrons, and the two across it 1.85 each on average. These counts move charge from anions to cations, so they compare only between sites with like neighbours, and to about 0.03 electron. In our tests an imbalance of under 0.2 electron followed the gradient poorly."]}, "run_times": {"this_property": ["r²SCAN+rVV10 single point with electric field gradients (72 atoms, 48 k-points): 33 s on 16 vCPUs (AMD EPYC).", "r²SCAN+rVV10 single point (72 atoms, 48 k-points): 47 s on 16 vCPUs (AMD EPYC).", "Together these used 21 vCPU-minutes."]}}